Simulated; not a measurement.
{"material": "Tl on BAs(001)", "family": "semiconductors under one contact", "design": {"semiconductor": "BAs", "face": "(001)", "contact": "Tl"}, "name": "Tl on BAs(001)", "semiconductor": "BAs", "semiconductor_face": "(001)", "contact": "Tl", "contact_structure": "hcp", "contact_space_group": "P6_3/mmc", "spin": "none, so any magnetic order is left out", "terminating_element": null, "segregated_element": null, "method": "Periodic cells of alternating semiconductor and contact, each with two interfaces and its own orientation of the contact, which takes the strain. The learned potential PET-MAD chose each cell's endings and arrangement. Our DFT code then relaxed all but the semiconductor's middle in r²SCAN (PAW, 480 eV). A barrier joins r²SCAN's Fermi level to the bulk's HSE06 band edges through the electrostatic potential in that middle, with spin–orbit coupling in the valence edge. It and the interface energy are means of the cell's two interfaces. The interface energy is against the bulk semiconductor and the strained contact, whose strain energy is the learned potential's, at the chemical potentials given, which are in the middle of any range that is left free, and against the pure element for any added atoms. That with no reservoir has each cell at the potentials that favour it least, of those that the two crystals allow. A relaxation has settled once its forces are under 0.12 eV/Å and the next step promises under 0.03 eV, or once they are under 0.35 eV/Å and two steps have gained under 0.03 eV.", "check_against_measurements": {"summary": "The calculated electron barriers were compared with 84 published values, for cleanly laid metals and a few silicides on 16 semiconductors, and their difference between two semiconductors under one contact was 0.42 eV off (root mean square), or 0.38 eV without two partly finished cases. Diamond, SiC, GaN and ZnO were then set aside, as their barriers had been 0.6 to 1.2 eV off in separate checks of changing the contact, and on the other eleven it was 0.30 eV off, against 0.58 eV for predicting none, with barriers that were 0.16 eV too low on average, and nearly 0.4 eV on ZnS, ZnTe and CdTe. The difference between two contacts on one III–V crystal was worse than predicting none, and so was that between two nitrides or other such compounds on Si or Ge. On Ge, counting a later comparison, six of the seven contacts that were calculated under 0.35 eV measure 0.49 to 0.60. The ordered alloys, InAs, GaSb, AlSb, AlP, BP, BAs, BeTe, CdSe, the polar faces of CdS, compound contacts on any of these but Si and Ge, hole barriers, interface energies and the effect of changing the face are unchecked.", "properties": {"electron barrier": {"bar": "missed, with an error in a change of 0.42 eV, against a bar of 0.40 and 1.50 for predicting no change, once two partly finished cases are counted", "least_change_taken_as_resolved": "0.45 eV"}}, "failed": {"a barrier's change between two contacts on one III–V crystal": "an error in a change of 0.22 eV, against a bar of 0.40 and 0.17 for predicting no change", "a barrier's change between two nitrides or other such compounds on Si or Ge": "an error in a change of 0.36 eV, against a bar of 0.40 and 0.26 for predicting no change"}}, "notes": ["with one cell, the barrier is that of the arrangement found, and another search could give a different one", "arsenic's chemical potential is against its layers as r²SCAN relaxed them, which lie much further apart than in grey arsenic", "every interface is clean and at 0 K; the search lets the outer 3 to 4 Å of each crystal mix, which for a reactive metal can take up most or all of the contact, as that may be only 11 Å thick", "the search is short and can miss the lowest arrangement, and the barriers have no image lowering or band bending", "the k-mesh is shifted to leave out the zone's centre, so states at a band's very edge aren't sampled; a negative barrier means that the Fermi level lies in the band, and its size is rough", "VASP supplied the band edges' small steps from the k-mesh to the true extrema, and the spin–orbit shift"], "caution": "Some of these results are doubtful; see the notes after them.", "electron_barrier_eV": 1.59, "hole_barrier_eV": 0.17, "hse06_band_gap_eV": 1.76, "interface_energy_J_per_m2": 0.61, "interface_energy_with_no_reservoir_J_per_m2": 0.7, "values_are": "means over the cells", "cells_without_a_result": 0, "barrier_standard_error_eV": 0.14, "barrier_standard_error_is": "from the 0.14 eV by which such a contact's cells usually scatter", "chemical_potentials_against_the_elements_eV": {"B": -0.1, "As": -0.1, "Tl": 0.0}, "cells": [{"contact_face": "(10-11)", "contact_strains_percent": [3.8, -1.8], "area_angstrom2": 68.7, "formula": "As55B48Tl30", "electron_barrier_eV": 1.59, "hole_barrier_eV": 0.17, "interface_energy_J_per_m2": 0.61, "k_mesh": [4, 4, 1], "largest_force_eV_per_angstrom": 0.06, "relaxation_settled": true, "thickest_mixed_layer_angstrom": 0.0, "contact_atoms": 30, "contact_atoms_over_3.6_angstrom_from_the_semiconductors": 20, "structure_from_the_learned_potential": {"lattice_angstrom": [[-6.769, 0.0, 0.0], [-3.384, -10.154, 0.0], [0.368, 0.649, 35.648]], "species": ["Tl", "Tl", "Tl", "Tl", "Tl", "Tl", "Tl", "Tl", "Tl", "Tl", "Tl", "Tl", "As", "As", "As", "As", "As", "As", "As", "B", "B", "B", "B", "B", "B", "As", "As", "As", "As", "As", "As", "B", "B", "B", "B", "B", "B", "As", "As", "As", "As", "As", "As", "B", "B", "B", "B", "B", "B", "As", "As", "As", "As", "As", "As", "B", "B", "B", "B", "B", "B", "As", "As", "As", "As", "As", "As", "B", "B", "B", "B", "B", "B", "As", "As", "As", "As", "As", "As", "B", "B", "B", "B", "B", "B", "As", "As", "As", "As", "As", "As", "B", "B", "B", "B", "B", "B", "As", "As", "As", "As", "As", "As", "B", "B", "B", "B", "B", "B", "As", "As", "As", "As", "As", "As", "Tl", "Tl", "Tl", "Tl", "Tl", "Tl", "Tl", "Tl", "Tl", "Tl", "Tl", "Tl", "Tl", "Tl", "Tl", "Tl", "Tl", "Tl"], "cartesian_positions_angstrom": [[-6.238, -5.609, -15.124], [-5.099, -8.711, -14.958], [-0.97, -1.833, -14.83], [-4.257, -1.043, -14.782], [-2.659, -4.748, -14.523], [-8.605, -8.09, -14.498], [-5.504, -3.395, -12.971], [-4.059, -6.683, -12.003], [-2.879, -0.054, -11.89], [-9.739, -9.928, -11.501], [-7.28, -6.966, -11.457], [-2.919, -3.417, -11.153], [-6.89, -3.384, -10.436], [-3.379, -8.112, -8.985], [-6.771, -1.449, -8.987], [-6.766, -8.808, -8.968], [-6.772, -5.311, -8.98], [-3.381, -1.261, -8.962], [-3.377, -5.506, -8.967], [-5.08, -1.628, -7.8], [-5.071, -8.458, -7.773], [-5.07, -5.145, -7.8], [-1.693, -1.612, -7.787], [-8.463, -8.46, -7.768], [-8.46, -5.147, -7.784], [-5.054, -3.384, -6.666], [-1.712, -3.38, -6.659], [-5.113, -6.788, -6.549], [-8.5, -10.134, -6.547], [-5.037, -10.126, -6.543], [-8.422, -6.79, -6.54], [-6.767, -6.773, -5.336], [-6.768, -3.383, -5.447], [-3.385, -6.783, -5.384], [-3.385, -3.383, -5.425], [-3.385, 0.017, -5.385], [-6.768, 0.006, -5.335], [-6.768, -5.06, -4.196], [-6.768, -1.706, -4.196], [-3.384, -5.072, -4.204], [-3.384, -1.694, -4.204], [-6.769, -8.463, -4.169], [-3.384, -8.456, -4.169], [-5.077, -8.461, -2.992], [-5.077, -5.077, -2.992], [-8.461, -8.461, -2.992], [-8.461, -5.077, -2.992], [-1.692, -1.692, -2.992], [-5.077, -1.692, -2.992], [-5.077, -6.769, -1.795], [-5.077, -3.384, -1.795], [-8.461, -6.769, -1.795], [-1.692, -3.384, -1.795], [-5.077, -10.154, -1.795], [-8.461, -10.154, -1.795], [-6.769, 0.0, -0.598], [-3.384, -6.769, -0.598], [-3.384, 0.0, -0.598], [-6.769, -6.769, -0.598], [-6.769, -3.384, -0.598], [-3.384, -3.384, -0.598], [-3.384, -8.461, 0.598], [-3.384, -5.077, 0.598], [-6.769, -8.461, 0.598], [-6.769, -5.077, 0.598], [-6.769, -1.692, 0.598], [-3.384, -1.692, 0.598], [-5.077, -1.692, 1.795], [-8.461, -8.461, 1.795], [-1.692, -1.692, 1.795], [-5.077, -8.461, 1.795], [-5.077, -5.077, 1.795], [-8.461, -5.077, 1.795], [-5.077, 0.0, 2.992], [-8.461, -6.769, 2.992], [-1.692, 0.0, 2.992], [-5.077, -6.769, 2.992], [-5.077, -3.384, 2.992], [-1.692, -3.384, 2.992], [-3.389, -3.386, 4.188], [-3.389, -0.002, 4.186], [-6.766, -3.386, 4.186], [-6.766, -0.001, 4.186], [-3.386, -6.77, 4.187], [-6.77, -6.771, 4.186], [-3.405, -1.693, 5.386], [-6.776, -8.464, 5.383], [-6.747, -1.692, 5.384], [-3.381, -8.463, 5.383], [-3.392, -5.078, 5.384], [-6.764, -5.078, 5.381], [-1.69, -1.692, 6.518], [-8.461, -5.118, 6.564], [-5.08, -8.425, 6.566], [-8.464, -8.506, 6.591], [-5.08, -5.038, 6.591], [-5.078, -1.693, 6.65], [-1.688, -3.391, 7.68], [-5.08, -10.148, 7.689], [-8.464, -6.842, 7.775], [-5.086, -6.701, 7.776], [-5.079, -3.383, 7.875], [-5.079, -0.004, 7.879], [-3.29, -3.384, 8.964], [-3.394, -6.779, 8.968], [-6.678, -10.148, 8.983], [-0.097, -0.001, 8.984], [-6.778, -6.773, 8.981], [-6.863, -3.387, 8.981], [-2.973, -5.091, 10.149], [-3.79, -8.454, 10.171], [-2.981, -1.698, 10.171], [-7.18, -5.084, 10.174], [-7.18, -1.698, 10.184], [-6.386, -8.451, 10.198], [-4.989, -0.069, 12.234], [-3.923, -3.497, 12.648], [-3.044, -6.96, 12.799], [-6.405, -6.514, 12.865], [-7.259, -3.086, 12.992], [-5.026, -9.892, 13.389], [-7.702, -8.625, 15.34], [-1.88, -5.124, 15.478], [-3.053, -1.9, 15.494], [-5.306, -4.626, 15.855], [-6.32, -1.255, 15.731], [-4.232, -7.86, 15.915], [-5.7, -10.026, 17.932], [-6.848, -6.796, 18.01], [-0.984, -3.174, 18.086], [-9.176, -9.446, 18.372], [-3.292, -5.955, 18.451], [-4.408, -2.663, 18.539]]}, "structure_relaxed_in_r2scan": {"lattice_angstrom": [[-6.769, 0.0, 0.0], [-3.384, -10.154, 0.0], [0.255, 1.152, 35.513]], "species": ["Tl", "Tl", "Tl", "Tl", "Tl", "Tl", "Tl", "Tl", "Tl", "Tl", "Tl", "Tl", "As", "As", "As", "As", "As", "As", "As", "B", "B", "B", "B", "B", "B", "As", "As", "As", "As", "As", "As", "B", "B", "B", "B", "B", "B", "As", "As", "As", "As", "As", "As", "B", "B", "B", "B", "B", "B", "As", "As", "As", "As", "As", "As", "B", "B", "B", "B", "B", "B", "As", "As", "As", "As", "As", "As", "B", "B", "B", "B", "B", "B", "As", "As", "As", "As", "As", "As", "B", "B", "B", "B", "B", "B", "As", "As", "As", "As", "As", "As", "B", "B", "B", "B", "B", "B", "As", "As", "As", "As", "As", "As", "B", "B", "B", "B", "B", "B", "As", "As", "As", "As", "As", "As", "Tl", "Tl", "Tl", "Tl", "Tl", "Tl", "Tl", "Tl", "Tl", "Tl", "Tl", "Tl", "Tl", "Tl", "Tl", "Tl", "Tl", "Tl"], "cartesian_positions_angstrom": [[-6.197, -5.696, -15.235], [-4.988, -8.903, -14.964], [-0.958, -2.007, -15.082], [-4.339, -0.882, -14.727], [-2.64, -4.601, -14.391], [-8.462, -7.851, -14.28], [-5.534, -3.309, -13.038], [-4.256, -6.724, -12.425], [-2.873, -0.157, -11.925], [-9.782, -9.711, -11.469], [-7.213, -7.029, -11.315], [-3.011, -3.496, -11.095], [-6.926, -3.378, -10.477], [-3.382, -8.11, -8.968], [-6.773, -1.436, -9.019], [-6.765, -8.809, -8.939], [-6.791, -5.29, -8.986], [-3.381, -1.292, -8.964], [-3.38, -5.485, -8.972], [-5.087, -1.629, -7.813], [-5.069, -8.459, -7.772], [-5.075, -5.143, -7.81], [-1.688, -1.616, -7.8], [-8.469, -8.461, -7.767], [-8.475, -5.143, -7.783], [-5.063, -3.383, -6.669], [-1.708, -3.378, -6.66], [-5.116, -6.784, -6.551], [-8.505, -10.14, -6.551], [-5.034, -10.133, -6.546], [-8.424, -6.788, -6.542], [-6.769, -6.774, -5.334], [-6.77, -3.383, -5.447], [-3.387, -6.783, -5.386], [-3.387, -3.382, -5.431], [-3.386, 0.014, -5.392], [-6.769, 0.005, -5.331], [-6.768, -5.061, -4.196], [-6.768, -1.708, -4.194], [-3.385, -5.072, -4.207], [-3.386, -1.694, -4.207], [-6.769, -8.467, -4.173], [-3.385, -8.455, -4.17], [-5.077, -8.461, -2.992], [-5.077, -5.077, -2.992], [-8.461, -8.461, -2.992], [-8.461, -5.077, -2.992], [-1.692, -1.692, -2.992], [-5.077, -1.692, -2.992], [-5.077, -6.769, -1.795], [-5.077, -3.384, -1.795], [-8.461, -6.769, -1.795], [-1.692, -3.384, -1.795], [-5.077, -10.154, -1.795], [-8.461, -10.154, -1.795], [-6.769, 0.0, -0.598], [-3.384, -6.769, -0.598], [-3.384, 0.0, -0.598], [-6.769, -6.769, -0.598], [-6.769, -3.384, -0.598], [-3.384, -3.384, -0.598], [-3.384, -8.461, 0.598], [-3.384, -5.077, 0.598], [-6.769, -8.461, 0.598], [-6.769, -5.077, 0.598], [-6.769, -1.692, 0.598], [-3.384, -1.692, 0.598], [-5.077, -1.692, 1.795], [-8.461, -8.461, 1.795], [-1.692, -1.692, 1.795], [-5.077, -8.461, 1.795], [-5.077, -5.077, 1.795], [-8.461, -5.077, 1.795], [-5.077, 0.0, 2.992], [-8.461, -6.769, 2.992], [-1.692, 0.0, 2.992], [-5.077, -6.769, 2.992], [-5.077, -3.384, 2.992], [-1.692, -3.384, 2.992], [-3.388, -3.387, 4.19], [-3.388, -0.003, 4.19], [-6.765, -3.387, 4.189], [-6.765, -0.003, 4.188], [-3.384, -6.771, 4.189], [-6.769, -6.773, 4.189], [-3.401, -1.696, 5.39], [-6.774, -8.466, 5.388], [-6.746, -1.694, 5.386], [-3.381, -8.465, 5.385], [-3.389, -5.08, 5.388], [-6.765, -5.081, 5.385], [-1.686, -1.696, 6.525], [-8.46, -5.121, 6.57], [-5.075, -8.427, 6.572], [-8.465, -8.508, 6.594], [-5.079, -5.041, 6.594], [-5.076, -1.697, 6.647], [-1.685, -3.396, 7.691], [-5.075, -10.15, 7.695], [-8.464, -6.844, 7.78], [-5.087, -6.706, 7.782], [-5.076, -3.386, 7.872], [-5.071, -0.011, 7.874], [-3.287, -3.389, 8.973], [-3.394, -6.782, 8.984], [-6.668, -10.158, 8.989], [-0.089, -0.008, 8.991], [-6.778, -6.784, 8.994], [-6.859, -3.395, 8.998], [-2.986, -5.08, 10.149], [-3.778, -8.461, 10.167], [-2.994, -1.708, 10.176], [-7.162, -5.1, 10.187], [-7.174, -1.706, 10.183], [-6.393, -8.462, 10.204], [-4.846, -0.336, 12.249], [-4.01, -4.141, 12.789], [-3.028, -7.382, 12.912], [-6.44, -6.446, 12.926], [-7.241, -2.94, 13.067], [-5.042, -9.828, 13.516], [-7.725, -8.654, 15.201], [-1.769, -5.217, 15.25], [-3.076, -2.04, 15.265], [-5.296, -4.441, 15.934], [-6.256, -1.055, 15.781], [-4.309, -7.635, 15.93], [-5.71, -10.07, 17.612], [-6.848, -6.797, 17.984], [-1.025, -3.136, 17.867], [-9.238, -9.031, 18.266], [-3.246, -5.529, 18.522], [-4.516, -2.189, 18.61]]}}], "notes_on_the_results": {"notes": ["in cell 1 the two interfaces together are rich in the semiconductor's anions, as the search could choose among a face's endings and add atoms; a real contact with fewer to draw on could have another barrier", "at hole barriers under 0.23 eV the Fermi level is inside r²SCAN's own valence band, whose holes may hold the barrier up", "the search could add or remove atoms at the chemical potentials given, as if from a reservoir, and the interface energy includes what that gained; had the two crystals been their only source, with pure elements left over, the same cells would give 0.70 J/m², or less if those elements reacted in turn"]}, "run_times": ["structure search with the learned potential PET-MAD (133 atoms): 903 s on 16 vCPUs (AMD EPYC).", "r²SCAN relaxation in our DFT code (133 atoms): 249 s on 16 vCPUs (AMD EPYC).", "r²SCAN single point in our DFT code (133 atoms): 365 s on 16 vCPUs (AMD EPYC)."]}